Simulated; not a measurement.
{"formula": "SrMo2O2(P2O7)2", "space_group": "P2_1/c", "property": "band gap", "method": {"name": "HSE06, without phonons or spin–orbit coupling", "program": "dft", "known_error": "In our one test on a magnet of a 4d or 5d metal HSE06's gap was about 2 eV wider than the measured one, and in 44 magnetic insulators of 3d metals it missed by 0.7 eV on average."}, "notes": ["HSE06's band edges were sought on its k-mesh, at points where the ground state's bands lie at or near their edges, and where its own levels pointed to a narrower gap. So a place that symmetry doesn't fix is usually taken from those bands, and is only rough.", "Excitations within a partly filled d shell can absorb light far below this gap.", "An atomic sphere holds only a third to three quarters of a 4d or 5d ion's spin.", "Coordinates of k are in the reciprocal axes of the conventional cell.", "The remaining notes are on the crystal's structure and ground state.", "The gap in r²SCAN+U may be too narrow, but a U on Mo or W can also open a gap in a crystal that is really a metal.", "r²SCAN+U can choose the wrong magnetic order, or give one to a crystal that really has none.", "A U can give moments to a compound with one d electron that really has none, as it does the metal SrVO₃, and VO₂, whose ions really pair."], "caution": "Some of these results are doubtful; see the notes after them.", "values": {"band_gap_eV": 3.22, "gap_type": "direct", "valence_top_at": "near k = (0.22, 0, −0.52)", "conduction_bottom_at": "near k = (0.22, 0, −0.52)", "least_direct_gap_eV": 3.22, "sizes_of_the_largest_moments_within_atomic_spheres_μB": {"Mo": 0.42}}, "structure": {"cell": {"a": 7.956, "b": 7.76, "c": 12.309, "beta": 129.27}, "sites": [["Sr", "2a", 0, 0, 0], ["Mo", "4e", 0.3909, 0.2187, 0.8373], ["P", "4e", 0.038, 0.615, 0.2138], ["P", "4e", 0.3456, 0.0981, 0.5638], ["O", "4e", 0.0823, 0.1506, 0.2284], ["O", "4e", 0.0988, 0.7308, 0.6743], ["O", "4e", 0.1372, 0.0048, 0.4312], ["O", "4e", 0.2206, 0.0124, 0.8118], ["O", "4e", 0.2773, 0.2046, 0.6349], ["O", "4e", 0.369, 0.6214, 0.585], ["O", "4e", 0.4289, 0.2202, 0.5106], ["O", "4e", 0.4953, 0.0406, 0.3385]], "relaxed_in": "r²SCAN+U (U = 2.7 eV on Mo)", "starting_structure": "a calculated one from the Materials Project"}, "ground_state": {"method": "r²SCAN+U", "program": "dft", "energy_above_hull_meV_per_atom": 0, "band_gap_eV": 2.7, "magnetic_order": "antiferromagnetic"}, "notes_on_the_results": {"notes": ["HSE06 can hold up moments and open a false gap in a compound of a 4d or 5d metal that is really a metal, as many ruthenates and molybdates are."]}, "run_times": {"this_property": ["HSE06 single point with band energies (46 atoms, 18 k-points, bands at 3 k-points, spin-polarised): 1.9 min on 32 vCPUs (AMD EPYC)."]}}